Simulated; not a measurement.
{"formula": "Na5LuMo4O16", "space_group": "I4_1/a", "property": "band gap under pressure", "method": {"name": "r²SCAN, from cells of slightly less and more volume with the shape and atoms relaxed, at 0 K", "program": "dft", "known_error": "In our tests of r²SCAN on nine mostly stiff crystals without moments, the gap's dE/d ln V was on average 1.0 eV from the measured one and its dE/dP 7 meV per GPa, though a soft crystal's error per GPa can be many times that."}, "notes": ["The remaining notes are on the crystal's structure and ground state.", "In a wide-gap oxide of Ti, V, Nb, Ta, Mo or W, the gap in r²SCAN is typically 0 to 15% below the measured edge of absorption, by our tests."], "caution": "Some of these results are doubtful; see the notes after them.", "structure": {"origin_choice": 2, "cell": {"a": 11.32, "c": 11.279}, "sites": [["Na", "4a", 0, 0.25, 0.125], ["Na", "16f", 0.1196, 0.0454, 0.8445], ["Lu", "4b", 0, 0.25, 0.625], ["Mo", "16f", 0.0924, 0.0676, 0.3646], ["O", "16f", 0.0311, 0.3976, 0.2756], ["O", "16f", 0.061, 0.3619, 0.7867], ["O", "16f", 0.0812, 0.4271, 0.5605], ["O", "16f", 0.1803, 0.4655, 0.9785]], "relaxed_in": "r²SCAN", "starting_structure": "a measured one from the Crystallography Open Database"}, "values": {"gap_slope_with_pressure_meV_per_GPa": -2.6, "gap_slope_with_log_volume_eV": 0.15, "least_direct_gap_slope_with_log_volume_eV": 0.15, "hydrostatic_bulk_modulus_GPa": 57.8}, "ground_state": {"method": "r²SCAN", "program": "dft", "energy_above_hull_meV_per_atom": 0, "band_gap_eV": 4.2, "magnetic_order": "none"}, "notes_on_the_results": {"notes": ["With 2% less and more volume (steps of 0.02 in ln V), and the shape and atoms relaxed, the pressure changes by +1.22 and −1.10 GPa, which is a bulk modulus of 57.8 GPa. Each 1% of volume changes a by 0.33% and c by 0.35%.", "The r²SCAN gap changes by −4 meV when squeezed and by +2 meV when stretched, so dE/d ln V is 0.15 eV and dE/dP is −2.6 meV per GPa.", "The gap stays direct, so the least direct gap has nearly the same slope.", "A slope of under 1 eV in the volume is within the method's error, so even its sign is unsure."]}, "run_times": {"this_property": ["r²SCAN relaxation in a fixed cell, 5 runs (52 atoms, 4×4×4 k-mesh): from 27 s (2 steps) to 63 s (4 steps) on 16 vCPUs (Intel Xeon), summing to 4.2 min.", "r²SCAN single point with band energies, 3 runs (52 atoms, 16 k-points, bands at 31 k-points): 31 to 39 s each on 16 vCPUs (Intel Xeon), summing to 1.7 min.", "Together these used 96 vCPU-minutes."]}}